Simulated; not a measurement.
{"formula": "Fe5Pt3", "space_group": "Cmmm", "property": "magnetic moments under pressure", "method": {"name": "r²SCAN, from cells of slightly less and more volume with the shape and atoms relaxed, at 0 K", "program": "dft", "known_error": "In our tests of r²SCAN on three strongly magnetic metals, the net moment's fall with pressure was within 12% of the measured one in two of them, but three times too small in YFe₂, and in 29 crystals whose d ln m/d ln V was 1 or more, another meta-GGA found no magnetic order in half, and typically differed by a factor of two in the rest."}, "notes": ["The values leave out spin–orbit coupling.", "The remaining notes are on the crystal's structure and ground state.", "r²SCAN puts the magnetic metals Cr, Fe and Co too low in energy beside many of their compounds, so one that has been made can seem unstable, most of all where that element is among its competing phases.", "r²SCAN can give a metal moments that are too large, or that the real one lacks, and can choose the wrong order."], "structure": {"cell": {"a": 7.597, "b": 7.423, "c": 3.85}, "sites": [["Fe", "2a", 0, 0, 0], ["Fe", "4e", 0.25, 0.25, 0], ["Fe", "4h", 0.2601, 0, 0.5], ["Pt", "2b", 0.5, 0, 0], ["Pt", "4j", 0, 0.2362, 0.5]], "relaxed_in": "r²SCAN", "starting_structure": "a calculated one from the Alexandria database"}, "values": {"log_moment_slope_with_log_volume": 0.39, "hydrostatic_bulk_modulus_GPa": 203}, "ground_state": {"method": "r²SCAN", "program": "dft", "energy_above_hull_meV_per_atom": 32, "magnetic_order": "ferromagnetic"}, "notes_on_the_results": {"notes": ["With 2% less and more volume (steps of 0.02 in ln V), and the shape and atoms relaxed, in the same magnetic order, the pressure changes by +4.23 and −3.88 GPa, which is a bulk modulus of 203 GPa. Each 1% of volume changes a by 0.32%, b by 0.33% and c by 0.35%.", "The integral of the spin density's size, which is 2.24 μB per atom, changes by −0.82% when squeezed and by +0.73% when stretched, so d ln m/d ln V is 0.39. The net moment changes by −0.116 and +0.097 μB per formula unit."]}, "run_times": {"this_property": ["r²SCAN relaxation in a fixed cell, 6 runs (8 atoms, 800 k-points, spin-polarised): from 18 s (2 steps) to 40 s (3 steps) on 16 vCPUs (AMD EPYC), summing to 2.5 min."]}}